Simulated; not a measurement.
{"formula": "TeSeF", "space_group": "P-1", "property": "lattice thermal conductivity", "of": {"temperature_K": 600}, "method": {"name": "the phonons' Boltzmann equation with three-phonon, four-phonon and isotope scattering but none by electrons, and wave-like tunnelling between branches, on forces from r²SCAN+rVV10", "program": "The DFT code, phono3py 4.13 and FourPhonon 1.3, with our own scripts for the force constants", "known_error": "In our tests near 300 K, some in PBEsol, crystals that were too anharmonic for this method or had imaginary modes came out at 0.3 to 4 times the measured value."}, "notes": ["Te and Se are ordered here on sites with like surroundings, over which a real sample may mix them at random. The conductivity is the ordered model's. Scattering by disorder is left out, so the disordered alloy's may be several times lower, above all where it mixes unlike masses.", "The supercells' electrons are smeared by 0.2 eV, which weakens any anomaly that comes from the Fermi surface.", "Wavevectors q are in the reciprocal axes of the conventional cell.", "The values leave out spin–orbit coupling."], "caution": "Some of these results are doubtful; see the notes after them.", "values": {"conductivity_W_per_m_K": null}, "structure": {"cell": {"a": 3.737, "b": 6.047, "c": 7.092, "alpha": 109.96, "beta": 103.79, "gamma": 107.13}, "sites": [["Te", "2i", 0.181, 0.0879, 0.2563], ["Se", "2i", 0.5291, 0.2495, 0.7738], ["F", "2i", 0.2758, 0.6605, 0.735]], "relaxed_in": "r²SCAN+rVV10", "starting_structure": "a calculated one from the Alexandria database"}, "ground_state": {"method": "r²SCAN+rVV10", "program": "dft", "energy_above_hull_meV_per_atom": 126, "magnetic_order": "none"}, "notes_on_the_results": {"notes": ["The conductivity isn't settled, since at 600 K the calculated widths of its phonons are on average 9.5% of their frequencies, and we trust this perturbation theory only up to 8%. Without four-phonon scattering, whose calculated rates are unsure once they are so high, the mean width would be 5.8%. The fitted force constants give no imaginary phonon.", "The solution itself came to 1.30 W/(m K), as a mean over directions. That and the figures below may be far off, and count as no values. In our tests, crystals that were too anharmonic mostly came out at 0.4 to 0.9 times their measured conductivities, but CuI at 4 times. The force constants were fitted to the forces in 244 randomly displaced supercells, without the long-range forces of Born charges, which need a gap.", "By direction, the solution came to 2.63 W/(m K) along a, 0.82 along b and 0.81 along c, and its principal values are 0.53, 0.73 and 2.63. The lowest lies 9° from the normal to a and c. The lowest isn't settled, since much of it is tunnelling between modes, which this method overestimates across weakly bound layers or chains. The middle principal value, 0.73, may be too high, since 22% of it is tunnelling between modes, which this method overestimates across weakly bound chains or molecules.", "In r²SCAN+rVV10 the crystal has no gap, or one of under 0.1 eV. Heat that electrons carry, which is most of a good metal's, is left out, and so is their scattering of phonons. In our test, InAs, InSb and black phosphorus, whose calculated gaps are under 0.1 eV, came within 13% of their measured conductivities. Cu, TiC and θ-TaN came within 15% of the lattice's part in published calculations that have that scattering, but W was 4 times as high. Al was about 2 to 3.5 times as high as published even without it. TiN, HfN, TaC and NbC, which were checked for their high values, were 4 to 9 times as high as published lattice parts.", "The heat capacity is 1.84 MJ/(m³ K). In displacements as large as classical thermal motion's, the cubic forces are 28% of the harmonic ones. The strongest bonds set that figure, which says little of a loosely held atom. Over all the modes, most of which carry little heat, the phonons' widths are on average 9.5% of their frequencies, and would be 5.8% without four-phonon scattering. Four-phonon collisions make 26% of the scattering of those that carry the heat.", "Half of the heat is carried by phonons below 50 cm⁻¹, and nine tenths below 134, in a spectrum that reaches 342 and whose widest gap runs from 246 to 300. Half is carried by free paths of over 4.4 nm, in modes that hold 3.9% of the heat capacity. Half is carried by phonons that are faster than 1.9 km/s, and half by those that live longer than 2.3 ps. These medians follow whichever modes still carry the heat, so more scattering can raise them.", "By frequency, in steps of 20 cm⁻¹ from zero, the shares of the heat are 14, 25, 21, 18, 8, 4, 2, 3 and 2%, with 5% above 180. By branch, counted from the lowest at each wavevector, the first 6 carry 16, 20, 21, 12, 10 and 5%, and the other 12 together 16%.", "These are the 8 modes with the largest shares of the heat on this mesh of 2,299 wavevectors, each with its number of equivalent wavevectors, its frequency, speed and lifetime, and their joint share: branch 3 at q = (1/19, 0, −1/19), ×2, 20 cm⁻¹, 4.2 km/s, 16 ps, 1.3%; branch 3 at q = (1/19, −1/11, 7/183), ×2, 25 cm⁻¹, 4.0 km/s, 16 ps, 1.3%; branch 3 at q = (−1/19, 1/11, 1/19), ×2, 25 cm⁻¹, 3.9 km/s, 13 ps, 0.9%; branch 3 at q = (0, 1/11, 0), ×2, 15 cm⁻¹, 3.0 km/s, 19 ps, 0.9%; branch 2 at q = (1/19, 0, −1/19), ×2, 10 cm⁻¹, 2.2 km/s, 36 ps, 0.8%; branch 3 at q = (0, 1/11, −1/11), ×2, 16 cm⁻¹, 2.9 km/s, 19 ps, 0.8%; branch 3 at q = (1/19, 0, 7/183), ×2, 21 cm⁻¹, 3.9 km/s, 12 ps, 0.7%; branch 2 at q = (0, 0, 1/11), ×2, 6 cm⁻¹, 1.4 km/s, 68 ps, 0.6%. The modes nearest Γ also stand for the longer waves that the mesh misses, so their shares, and those of the lowest frequencies, depend on the mesh. The four-phonon rates are sampled at random, so the lifetime and share of a mode that is scattered mostly that way can be far off.", "It would be 36% higher without four-phonon scattering, the same with one isotope of each element, and 4% lower by relaxation times, which treat every collision as resisting the flow. Tunnelling between modes gives 16% of it, or 0.21 W/(m K), which is left out of the shares of the heat above. Our own correction for the longest sound waves, which phono3py's mesh samples poorly, gives 5% of the conductivity. In grains of 100 nm, whose walls scatter every phonon, it is 1.19 W/(m K), or 92% as much. That includes 0.21 W/(m K) of tunnelling, which was calculated again with the walls' scattering added to the modes' widths. Of the heat in those grains, tunnelling aside, half is carried below 54 cm⁻¹ and nine tenths below 142, and the lowest three branches carry 54%. Tunnelling isn't calculated again for the mean values without four-phonon scattering and with one isotope of each element, but is held at 0.21 W/(m K).", "By the fitted force constants, the lowest optical mode at Γ is 44 cm⁻¹, with 54% of its kinetic energy on Te and 37% on Se; and the lowest mode of the waves that double the cell, at q = (0, 0, 1/2), is 19 cm⁻¹, with 53% of its kinetic energy on Te and 38% on Se. Under 40 cm⁻¹ the fit can be off by tens of cm⁻¹, and can hide a weak instability. A mode can be low because its atoms are heavy, so these shares needn't show which atom is held most loosely.", "At 600 K its phonons are strongly damped. Heat then also shifts their frequencies, which is left out, and can change the value by a third or more.", "Its harmonic spectrum, by frozen waves, leaves it unsettled whether any mode is imaginary.", "The remaining notes are on the crystal's structure and ground state.", "The ground state's bands, in r²SCAN+rVV10, touch or overlap only slightly, and that functional can close a real gap."]}, "run_times": {"this_property": ["Drawing of randomly displaced supercells: 1 s on 4 vCPUs (Intel Xeon).", "r²SCAN+rVV10 single point, 248 runs: from 5 s (18 atoms, 48 k-points) to 58 s (30 atoms, 42 k-points) on 16 vCPUs, summing to 75 min.", "phono3py and FourPhonon, phonon Boltzmann transport with three-phonon scattering and randomly sampled four-phonon processes, after a fit of force constants to given forces (6 atoms, 2,299 three-phonon q-points): 13 min on 16 vCPUs (Intel Xeon).", "Together these used 23 vCPU-hours."]}}